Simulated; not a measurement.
{"formula": "Mg2Rh5GeSi2", "space_group": "P4/mbm", "property": "orbital make-up of the electronic states", "method": {"name": "r²SCAN, with Löwdin's projections of the states", "program": "our DFT code", "known_error": "In our tests on 61 crystals, our DFT code and VASP agreed within 0.05 eV on a centre and 1 point on a share nine times in ten, but another choice of orbitals often changes a share by 10 to 60% of itself, and typically moves a centre by 0.1 eV, or by 0.3 for an early metal's d and 0.7 for a metal's p."}, "notes": ["Our DFT code projects the states on free atoms' orbitals, made orthogonal by Löwdin's method, and our own script averages over energy, so counts and shares are approximate.", "A shell's centre is the mean energy of the middle 80% of its filled states, over all its element's atoms, and its marks are the means around their 10% and 90% points. Its count includes its share of the bonds, so a formally empty shell has one too.", "Energies are from the Fermi level, and states are counted down to −12 eV, or −17 for Ge 4s, Ge 4p and Si 3p. A shell may have gaps between its marks, so its centre is a mean and needn't be a level. Weight in a distant band can pull a mark far out, and the centre too.", "Densities of states are of both spins, and are converged to about 5%, except beside narrow peaks and in dips. Those at the Fermi level are averaged over about 0.1 eV, so beside a steep edge they take in its tail.", "The rest of the states lies in shells that aren't named, such as most elements' outer s, or in no orbital, as between the atoms. Most metals' empty p shells aren't projected on, so their neighbours' counts and shares take in part of that weight."], "values": {"filled_shells": {"Rh 4d": {"electrons_per_atom": 8.5, "centre_eV": -3.0, "lower_mark_eV": -5.5, "upper_mark_eV": -1.2}, "Ge 4s": {"electrons_per_atom": 1.4, "centre_eV": -9.6, "lower_mark_eV": -11.0, "upper_mark_eV": -5.3}, "Ge 4p": {"electrons_per_atom": 2.8, "centre_eV": -4.1, "lower_mark_eV": -6.5, "upper_mark_eV": -1.1}, "Si 3p": {"electrons_per_atom": 2.8, "centre_eV": -4.85, "lower_mark_eV": -6.6, "upper_mark_eV": -1.6}}, "states_at_the_fermi_level_per_eV_per_atom": 0.25, "mean_states_per_eV_per_atom_in_ranges_from_the_fermi_level": {"−1.5 to 0 eV": 0.54, "−0.3 to 0 eV": 0.25, "0 to 0.3 eV": 0.26, "0 to 1.5 eV": 0.37}, "shares_at_the_fermi_level_percent": {"Rh 4d": 58, "Ge 4p": 12, "Si 3p": 11, "Ge 4s": 2, "the rest": 18}, "states_at_the_fermi_level_per_eV_per_atom_of_its_element": {"Rh 4d": 0.29, "Ge 4s": 0.04, "Ge 4p": 0.29, "Si 3p": 0.13}}, "structure": {"cell": {"a": 9.402, "c": 3.295}, "sites": [["Mg", "4g", 0.1705, 0.6705, 0], ["Rh", "2c", 0, 0.5, 0.5], ["Rh", "8j", 0.0741, 0.2029, 0.5], ["Ge", "2a", 0, 0, 0], ["Si", "4g", 0.3707, 0.8707, 0]], "relaxed_in": "r²SCAN", "starting_structure": "a calculated one from the Alexandria database"}, "ground_state": {"method": "r²SCAN", "program": "our DFT code", "energy_above_hull_meV_per_atom": 20, "magnetic_order": "none"}, "notes_on_the_results": {"notes": ["Within 1.5 eV of the Fermi level the density of states, per eV and atom and averaged over about 0.1 eV, is highest (1.03) at −1.20 eV. Within 1.5 eV of the Fermi level it is lowest (0.22) at −0.05 eV."]}, "run_times": {"this_property": ["Our DFT code, r²SCAN single point with density of states (20 atoms, 176 k-points, 980-point k-mesh for the density of states): 36 s on 16 vCPUs (AMD EPYC)."]}}